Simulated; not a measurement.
{"formula": "Li2Sc(HPO4)(PO4)", "space_group": "P2_1", "property": "relaxed structure and formation energy", "method": {"name": "r²SCAN", "program": "dft", "known_error": "On oxides and halides in our tests, it missed measured formation enthalpies by 0.07 eV per atom and volumes by 1% on average. Its competing phases and elements may have used any of our builds. Put on one zero, their energies agreed within 0.13 meV per atom in nine of ten, but about one magnetic run in fifty ended in another state."}, "notes": ["A learned potential took the relaxation's first steps, and DFT finished it. No distortion of lower symmetry was looked for, except any that an order of spins or orbitals brings, so the crystal may be unstable against one.", "The hull is built from a list of measured and predicted phases of these elements, in the same method. Most of those were relaxed by a learned potential and then loosely by DFT, which in a few left the potential's cell as it was.", "In our tests the cohesive energies of 22 transition metals missed by 0.4 eV per atom on average, and a compound carries its elements' errors in proportion.", "A label such as Li1 counts that element's sites, in the structure's order.", "Our list of phases has no other structure of this formula, so none was compared.", "The relaxed crystal is itself among the listed phases, one from the Materials Project.", "The gap in r²SCAN is typically 20 to 30% too narrow, by our tests."], "values": {"formation_energy_eV_per_atom": -2.657, "energy_above_hull_meV_per_atom": 0, "cohesive_energy_eV_per_atom": 5.44, "band_gap_eV": 5.45, "gap_is_direct": false, "least_direct_gap_eV": 5.5, "density_g_per_cm3": 2.8, "volume_Å3_per_atom": 10.57, "magnetic_order": "none", "dimensions_of_bonding": 3, "is_polar": true, "nearest_neighbours_Å": {"H–O": 1.04, "P–O": 1.52, "Li–O": 1.94, "Sc–O": 2.05}, "neighbours": {"Li1 and Li2": "5 O (4 at 1.94 to 2.08 and 1 at 2.35 to 2.52 Å) [more O from 2.96 Å]", "Sc": "6 O at 2.05 to 2.16 Å [ScO₆ octahedron, angles 82 to 98°]", "H": "1 O at 1.04 Å, facing 1 O at 1.46 Å (O–H···O 175°)", "P1 and P2": "4 O at 1.52 to 1.58 Å", "O1": "1 H at 1.46 Å (bonded to another atom), 1 P at 1.53 Å and 2 Li at 1.94 and 2.35 Å", "O2, O3, O4, O5, O6 and O7": "1 P at 1.52 to 1.54 Å, 1 Li at 1.96 to 2.08 Å and 1 Sc at 2.05 to 2.16 Å", "O8": "1 H at 1.04 Å, 1 P at 1.58 Å and 2 Li at 2.02 and 2.52 Å"}, "shortest_distances_of_other_pairs_Å": {"Li–P": 2.7, "Li–Sc": 3.01, "Li–Li": 3.28}, "lowest_mixture_of_other_formulas": [{"formula": "ScPO4", "space_group": "I4_1/amd", "share_of_atoms": 0.429, "formation_energy_eV_per_atom": -3.164, "structure_is_from": "the Materials Project"}, {"formula": "Li3PO4", "space_group": "Pmn2_1", "share_of_atoms": 0.286, "formation_energy_eV_per_atom": -2.588, "structure_is_from": "the Materials Project"}, {"formula": "LiH2PO4", "space_group": "Pna2_1", "share_of_atoms": 0.286, "formation_energy_eV_per_atom": -1.957, "structure_is_from": "the Materials Project"}], "energy_above_that_mixture_meV_per_atom": -2}, "structure": {"cell": {"a": 4.855, "b": 8.186, "c": 7.674, "beta": 104.04}, "sites": [["Li", "2a", 0.1281, 0, 0.0918], ["Li", "2a", 0.3549, 0.7334, 0.4133], ["Sc", "2a", 0.2468, 0.3673, 0.2539], ["H", "2a", 0.2802, 0.3485, 0.762], ["P", "2a", 0.1145, 0.0173, 0.4758], ["P", "2a", 0.3894, 0.7108, 0.0182], ["O", "2a", 0.0021, 0.4262, 0.7013], ["O", "2a", 0.1102, 0.5434, 0.4158], ["O", "2a", 0.1531, 0.8245, 0.9187], ["O", "2a", 0.2369, 0.1826, 0.4352], ["O", "2a", 0.2639, 0.5497, 0.0632], ["O", "2a", 0.3555, 0.9113, 0.5887], ["O", "2a", 0.3843, 0.1875, 0.0867], ["O", "2a", 0.4816, 0.2961, 0.7953]], "relaxed_in": "r²SCAN", "before_relaxation": {"source": "a calculated one from the Materials Project", "space_group": "P2_1", "cell": {"a": 4.913, "b": 8.301, "c": 7.76, "beta": 103.99}, "sites": [["Li", "2a", 0.135, 0, 0.0927], ["Li", "2a", 0.3548, 0.7313, 0.4129], ["Sc", "2a", 0.2513, 0.3671, 0.2564], ["H", "2a", 0.2902, 0.3462, 0.765], ["P", "2a", 0.113, 0.0169, 0.4744], ["P", "2a", 0.381, 0.7101, 0.0153], ["O", "2a", 0.0083, 0.4268, 0.7014], ["O", "2a", 0.1066, 0.5424, 0.4136], ["O", "2a", 0.1429, 0.8203, 0.9149], ["O", "2a", 0.2362, 0.1817, 0.4348], ["O", "2a", 0.2609, 0.55, 0.0641], ["O", "2a", 0.3563, 0.9117, 0.585], ["O", "2a", 0.3909, 0.1893, 0.0883], ["O", "2a", 0.4936, 0.2991, 0.7999]]}}, "notes_on_the_results": {"notes": ["Through its 5 O, each Li shares edges with 1 Li, 1 Sc and 1 P, and corners with 1 Sc and 3 P. Through its 6 O, Sc shares edges with 2 Li, and corners with 2 Li and 6 P. Through its 4 O, each P shares an edge with 1 Li, and corners with 3 Li and 3 Sc.", "The formation energy is relative to bcc Li, hcp Sc (ferromagnetic in r²SCAN, unlike the real metal; the moments lower that metal by about 40 meV per Sc atom), H₂ molecules, black P (measured enthalpies usually start from red P or else from white P, which lies higher) and O₂ molecules.", "No moments survive from a start with parallel spins.", "The band gap is indirect, from the zone-boundary point k = (0, 0.5, 0) to the zone-boundary point k = (0.5, 0, −0.5). The least direct gap lies at the zone-boundary point k = (0.5, 0, −0.5). Here k is in the reciprocal axes of the conventional cell."]}, "run_times": {"relaxation_and_ground_state": ["The learned potential PET-MAD, first guess at the structure, which DFT may not use (28 atoms): 16 s on 4 vCPUs (AMD EPYC).", "r²SCAN single point, 2 runs (28 atoms): 12 s (45 k-points, spin-polarised) and 22 s (144 k-points) on 16 vCPUs.", "r²SCAN relaxation (28 atoms, 45 k-points, 6 steps): 33 s on 4 vCPUs (Intel Xeon 6975P-C).", "r²SCAN single point with band energies (28 atoms, 45 k-points, bands at 84 k-points): 27 s on 4 vCPUs (AMD EPYC 9R45).", "r²SCAN single point with band energies, 2 runs (28 atoms, 45 k-points): 7 s (bands at 10 k-points) and 23 s (bands at 38 k-points) on 16 vCPUs.", "Together these used 22 vCPU-minutes."]}}